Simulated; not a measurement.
{"formula": "KCl", "space_group": "Fm-3m", "property": "sound speeds, the Debye temperature, and rough estimates of the thermal conductivity", "method": {"name": "Christoffel's equation for sound, starting from the crystal as relaxed in RPBE", "program": "dft", "run_in": "RPBE", "by_quantity": ["Debye temperature, longitudinal speed of sound, transverse speed of sound: RPBE, from the elastic constants"], "in_general": "The elastic constants, from strained cells in the ground state's own method, give the speeds and the Debye temperature. Cahill's model gives the conductivity of a glass, and Slack's formula a rough one for the crystal, with no scattering calculated and the anharmonicity guessed from Poisson's ratio. In our test on 51 measured crystals, with r²SCAN's elastic constants, Slack's was typically off by a factor of 2.6, either way. The ground state's own program gives the stresses. Our own scripts fit the elastic constants to them, and apply the published formulas."}, "structure": {"cell": {"a": 6.582}, "sites": [["K", "4a", 0, 0, 0], ["Cl", "4b", 0.5, 0.5, 0.5]], "relaxed_in": "RPBE", "starting_structure": "a measured one from the Crystallography Open Database"}, "values": {"longitudinal_sound_speed_of_a_polycrystal_in_km/s": 3.66, "shear_sound_speed_of_a_polycrystal_in_km/s": 2.12, "Debye_mean_of_the_sound_speeds_in_km/s": 2.35, "highest_sound_speed_in_any_direction_in_km/s": 3.9, "lowest_sound_speed_in_any_direction_in_km/s": 1.95, "acoustic_impedance_of_a_polycrystal_in_MRayl": 6.4, "Debye_temperature_from_the_elastic_constants_in_K": 212, "least_lattice_thermal_conductivity_at_300_K_by_Cahill's_model_in_W/(m_K)": 0.39, "lattice_thermal_conductivity_at_300_K_by_Slack's_formula_in_W/(m_K)": 3.6}, "notes_on_the_results": {"notes": ["Sound, from the elastic constants by the DFT code's RPBE: in a polycrystal 3.66 km/s lengthwise and 2.12 in shear, from a bulk modulus of 12.9 GPa, a shear modulus of 7.8 GPa and a density of 1.74 g/cm³. Its acoustic impedance is 6.4 MRayl.", "The three waves' speeds in km/s are 3.90, 1.95 and 1.95 along a. Over all directions they range from 1.95 to 3.90.", "Debye temperature: 212 K, from a mean speed of 2.35 km/s, which is over the single crystal's directions and weights the slowest waves most.", "Cahill's model gives 0.39 W/(m K) at 300 K for the conductivity that its lattice would have as a glass, which is roughly the least that it could have.", "Slack's formula gives 3.6 W/(m K) at 300 K, for 2 atoms in the primitive cell and a Grüneisen parameter of 1.49, which is only guessed from Poisson's ratio, 0.25. No scattering of phonons was calculated."]}, "run_times": {"this_calculation": ["RPBE relaxation in a fixed cell for the elastic constants, 2 runs (2 atoms, 7×7×7 k-mesh, 1 step): 3 s each on 4 vCPUs (Intel Xeon)."]}}